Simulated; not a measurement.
{"formula": "Gd2H2ICl3", "space_group": "P3m1", "property": "band gap", "method": {"name": "HSE06, without phonons or spin–orbit coupling, but for the values that name the coupling", "program": "dft", "known_error": "In our tests on ten ionic halides to which it gave 4 to 6 eV, HSE06 was 1.1 to 2.6 eV narrower than the measured band gap."}, "notes": ["Whether the gap is direct is judged in the zone of the magnetic cell, which is twice as large as the crystal's primitive cell and folds its bands.", "That is with the moments along c, and is only an estimate, since a magnet's band edges may be other states in the two methods.", "The remaining notes are on the crystal's structure and ground state.", "r²SCAN+rVV10 can choose the wrong magnetic order, or give one to a crystal that really has none."], "values": {"band_gap_eV": 4.06, "gap_type": "direct", "least_direct_gap_eV": 4.06, "band_gap_with_spin_orbit_eV": 3.6}, "structure": {"cell": {"a": 3.849, "c": 13.543}, "sites": [["Gd", "1a", 0, 0, 0], ["Gd", "1a", 0, 0, 0.4702], ["H", "1b", "1/3", "2/3", 0.4705], ["H", "1c", "2/3", "1/3", 0.9957], ["I", "1b", "1/3", "2/3", 0.8384], ["Cl", "1b", "1/3", "2/3", 0.1267], ["Cl", "1c", "2/3", "1/3", 0.3422], ["Cl", "1c", "2/3", "1/3", 0.5987]], "relaxed_in": "r²SCAN+rVV10", "starting_structure": "a calculated one from the Open Quantum Materials Database"}, "ground_state": {"method": "r²SCAN+rVV10", "program": "dft", "energy_above_hull_meV_per_atom": 10, "band_gap_eV": 2.51, "band_gap_with_spin_orbit_eV": 2.05, "magnetic_order": "antiferromagnetic"}, "notes_on_the_results": {"notes": ["The gap with spin–orbit coupling is HSE06's, less the 0.46 eV that the coupling takes from the gap in r²SCAN+rVV10 on this structure."]}, "run_times": {"this_property": ["HSE06 single point with band energies (16 atoms, 30 k-points, bands at 6 k-points, spin-polarised): 2.7 min on 16 vCPUs (Intel Xeon)."]}}